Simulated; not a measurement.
{"formula": "Mg4TeSe2S", "space_group": "P-4m2", "property": "point defect", "of": {"defect": "F on Te's site"}, "method": {"name": "r²SCAN+rVV10 supercell at one k-point, searched from several starting structures in PBEsol, corrected for its size, and set against HSE06's band edges", "program": "VASP 6.6.1, with our DFT code for the band edges and the permittivity, and pydefect 0.10.1 for the correction"}, "notes": ["Charges from +1 to −1 were calculated, in a supercell of 48 atoms whose images lie 9.5 Å apart. There, at one mean-value k-point, away from Γ, VASP relaxed 13 defect structures with PBEsol, and then, with r²SCAN+rVV10, the best at each charge that the defect held. A relaxation stops, often at its first step in the second functional, once it is predicted to gain under 4 meV more in the first or 8 meV in the second, and that gain is counted. One that runs out of steps may have up to 50 meV left. The size correction (after Kumagai and Oba) uses a static permittivity of 6.8 to 6.9 by axis.", "The remaining notes are on the crystal's structure and ground state.", "The gap in r²SCAN+rVV10 is typically 20 to 30% too narrow, by our tests."], "caution": "Some of these results are doubtful; see the notes after them.", "values": {"host_band_gap_eV": 2.86, "stable_charges": [1, 0, -1], "transition_levels": [{"charges": "+1/0", "above_valence_band_eV": 1.73, "below_conduction_band_eV": 1.13}, {"charges": "0/-1", "above_valence_band_eV": 2.36, "below_conduction_band_eV": 0.5}], "formation_energy_with_fermi_level_at_valence_band_top_eV": {"+1": -0.46, "0": 1.27, "-1": 3.63}, "formation_energy_with_fermi_level_in_mid_gap_eV": 0.97, "growth_for_these_energies": {"favours_the_defect": "most", "chemical_potentials_from_elements_at_0_K_eV": {"F": -5.81, "Te": -2.06}, "in_equilibrium_with": ["the phases into which the crystal would decompose, in its place", "elemental Mg", "solid MgTe from the Materials Project", "solid MgF₂ from the Materials Project"]}, "unpaired_electrons": {"+1": 0, "0": 1, "-1": 0}, "capture_of_a_carrier": {"charge_before": 0, "captures": "hole", "zero_phonon_line_eV": 1.73, "relaxation_energy_eV": 1.21, "mean_phonon_energy_meV": 24, "huang_rhys_factor": 50.0, "classical_barrier_to_nonradiative_capture_eV": 0.06, "emission_peak_if_radiative_eV": null, "emission_width_at_300_K_eV": null}}, "structure": {"cell": {"a": 4.259, "c": 11.794}, "sites": [["Mg", "2g", 0, 0.5, 0.1467], ["Mg", "2g", 0, 0.5, 0.6077], ["Te", "1a", 0, 0, 0], ["Se", "2f", 0.5, 0.5, 0.2702], ["S", "1d", 0, 0, 0.5]], "relaxed_in": "r²SCAN+rVV10", "starting_structure": "a calculated one, made by putting other elements into a structure from the Materials Project or the Crystallography Open Database and relaxing it with the learned potential PET-OMat"}, "ground_state": {"method": "r²SCAN+rVV10", "program": "our DFT code", "energy_above_hull_meV_per_atom": 48, "magnetic_order": "none"}, "notes_on_the_results": {"notes": ["Aligned by the mean electrostatic potential, HSE06's valence-band top lies 0.30 eV below r²SCAN+rVV10's, and its conduction-band bottom 0.03 eV above r²SCAN+rVV10's, whose gap is 2.53 eV with the supercell's settings. These values leave out spin–orbit coupling, which narrows the ground state's gap by 0.05 eV. Unless it is said below, a deep level stays put while those edges move, so its depth changes by that edge's shift.", "At a charge of +1, it has 2 Mg at 1.92 Å, where Te had 4 Mg at 2.74 Å (of which 2 Mg are now 4.04 to 4.08 Å away), and lies 1.1 Å off the site. At a charge of 0, with one unpaired electron and 44% of the atoms' spin on two Mg, it has 2 Mg at 1.91 Å, where Te had 4 Mg at 2.74 Å (of which 2 Mg are now 3.63 Å away), and lies 1.3 Å off the site. At a charge of −1, it has 2 Mg at 1.88 Å, where Te had 4 Mg at 2.74 Å (of which 2 Mg are now 3.59 Å away), and lies 1.6 Å off the site.", "These energies put the crystal 48 meV per atom above its competing phases of other formulas, so it is taken as level with them, which narrows the chemical potentials' range or fixes them.", "At a charge of 0 the defect can capture a hole from the valence-band top, which frees 1.73 eV. The atoms then move, by 6.6 amu^½ Å in mass-weighted distance, and give 1.21 eV to phonons, so the emission peaks at 0.52 eV. Of that relaxation, 0.14 eV is the correction for the cell's size, mostly for the ions' polarisation beyond it. The motion and its forces are only those within the cell. By the forces that set off that motion, the phonons' mean energy is 24 meV, and so the Huang–Rhys factor is 50. That makes the band 0.40 eV wide at half its height in the cold, and 0.61 eV at 300 K. The two states' parabolas cross 0.06 eV up, which is the classical barrier to capture without light. Any error in HSE06's gap passes into these energies. Stiff modes rule the phonons' mean energy, so the Huang–Rhys factor is a lower bound. By these energies so much of what the capture frees goes to phonons that it would hardly give light, so its peak and width are only for information. In our tests in GaN, this method's emission peaks were 0.15 to 0.9 eV too low.", "F₂ is taken as no richer than at 1000 K and 1 bar, and all else is at 0 K. With the Fermi level less than 0.46 eV above the valence-band top its energy is below zero, so it would form until it had pushed the Fermi level back.", "Only the nearest neighbours are listed, so longer bonds may be left out. HSE06 often makes so wide a gap too narrow, by a few tenths of an eV or, in the widest, by over 2 eV, so levels may lie further from one edge or both than is given, and one just inside the true gap may be missed. The edges' error also passes into the formation energies of charged states, and of those with a shallow or localised carrier."], "on_the_method": {"known_error": "Twenty donors' levels were 0.15 eV from measured ones on average, but the seven deeper than 0.1 eV were 0.4 off and the worst 1.4; formation energies were 0.5 eV off for Schottky and Frenkel pairs, nearly all in halides, and a like calculation of neutral oxygen vacancies was 0.8 eV off."}}, "run_times": {"this_property": ["Our DFT code, r²SCAN single point, 2 runs (8 atoms): 8 s (50 k-points) and 14 s (196 k-points) on 4 vCPUs (AMD EPYC).", "Our DFT code, r²SCAN single point with band energies, 2 runs (8 atoms, 50 k-points): 8 s (bands at 11 k-points) and 14 s (bands at 41 k-points) on 4 vCPUs (AMD EPYC).", "Our DFT code, HSE06 single point with band energies (8 atoms, 50 k-points, bands at 3 k-points): 52 s on 16 vCPUs (AMD EPYC).", "Our DFT code, r²SCAN single point with band energies (8 atoms, 147 k-points, bands at 4 k-points): 11 s on 4 vCPUs (AMD EPYC).", "Our DFT code, r²SCAN DFPT Γ-point phonons, permittivity and Born charges with their ground state (8 atoms, 100 k-points, further k-points of its own for the field's response): 35 s on 16 vCPUs (AMD EPYC).", "pydefect, finite-size charge corrections, 13 runs: 1 to 3 s each on 4 vCPUs (AMD EPYC), summing to 32 s.", "Its runs, timed or not, include those on the perfect crystal, and any on an element, but not those behind its hull of competing phases."]}}